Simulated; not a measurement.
{"formula": "BaAg7Zn5", "space_group": "Imm2", "property": "optical response and colour of a metal", "method": {"name": "r²SCAN", "program": "dft", "known_error": "In our tests on 21 metals, its reflectance near 633 nm missed the measured one by 4 percentage points in the median, but by 19 to 28 in copper, TiN and AuAl₂, and in an earlier test by 38 in VN."}, "notes": ["The spectrum is that of independent particles, without local fields or spin–orbit coupling. The free electrons' damping isn't calculated, but taken as 0.1 eV. The transitions between bands are smeared by 0.1 eV, and their lifetimes, which would smooth peaks and dips, are left out.", "A reflectance is a flat surface's at normal incidence, and the colour is that of its mirror reflection in daylight. They and ε are means over polarisations. The film is free-standing and has that mean ε, and the sunlight is AM1.5G. The sphere is far smaller than the wavelength, and a value for a range is a mean over photon energy.", "r²SCAN puts the filled d bands of Ag too high, so any transitions from them begin too low, in a true metal by some tenths of an eV.", "The lowest plasmon is taken as the first energy at which ε₁ rises through zero with an ε₂ under 2, or under 5 if that zero is sharp."], "values": {"unscreened_plasma_energy_of_free_electrons_eV": 5.38, "least_unscreened_plasma_energy_over_polarisations_eV": 5.16, "polarisation_of_plasmon_and_onset": "none, as they are those of the mean ε", "lowest_plasmon_eV": null, "interband_onset_eV": null, "reflectance_percent": {"450 nm": 71, "550 nm": 76, "633 nm": 78, "650 nm": 78}, "permittivity_at_633_nm": {"ε1": -18, "ε2": 13}, "interband_ε2": {"0.5 eV": 116, "0.75 eV": 66, "1 eV": 47, "1.25 eV": 35, "1.5 eV": 23, "2 eV": 12, "3 eV": 5.0, "5 eV": 4.7}, "plasmonic_quality_−ε1/ε2_at_633_nm": 1.4, "colour_CIELAB": {"L*": 90, "a*": 0, "b*": 4, "C*": 4}, "sunlight_absorbed_by_an_opaque_piece_percent": 22, "daylight_through_a_10_nm_film_percent": 32, "width_of_hyperbolic_range_eV": 0.0, "absorption_of_a_small_sphere_in_water_um2_per_um3": {"400 to 700 nm": 21, "700 to 1350 nm": 2.6}, "mean_interband_ε2_from_800_to_2500_nm": 52}, "structure": {"cell": {"a": 5.222, "b": 9.489, "c": 9.537}, "sites": [["Ba", "2a", 0, 0, 0], ["Ag", "2a", 0, 0, 0.3489], ["Ag", "2a", 0, 0, 0.6468], ["Ag", "2b", 0, 0.5, 0.2733], ["Ag", "4d", 0, 0.2728, 0.505], ["Ag", "4d", 0, 0.353, 0.0035], ["Zn", "2b", 0, 0.5, 0.7428], ["Zn", "8e", 0.2498, 0.2535, 0.7542]], "relaxed_in": "r²SCAN", "starting_structure": "a calculated one from the Alexandria database"}, "ground_state": {"method": "r²SCAN", "program": "dft", "energy_above_hull_meV_per_atom": 39, "magnetic_order": "none"}, "notes_on_the_results": {"notes": ["The free electrons' plasma energy is 5.38 eV (5.3 along a, 5.7 along b and 5.2 along c). The mean ε₁ first rises through zero at 7.67 eV, but with an ε₂ of 2.0 that is too damped to count as a plasmon. With such a loss a zero counts only if its width is under a fifth of its energy, and this one's width is more than that energy. The mean ε has no plasmon up to 21 eV. By axis, the lowest plasmons are: 7.57 eV along a, none under 8 eV (a zero at 7.46 eV is too damped) along b and none under 8 eV along c.", "Up to 8 eV, the mean ε₂ of the transitions between bands has a local peak of 5.5 at 4.6 eV. It is already over 1 at 0.3 eV, the lowest energy that is looked at, so no onset is given.", "At 633 nm, depending on the polarisation, it reflects 77% along a, 82% along b and 76% along c, a contrast of 7 points by the unrounded values.", "Between 0.5 and 5 eV, a small sphere of it in water absorbs with its most prominent peak at 3.62 eV, where its cross-section for each volume is 98 μm² per μm³ and ε is −3.0 + 3.6i for the polarisation that absorbs most. The sphere's plasmon needs ε₁ near −3.5 and a small ε₂.", "From 7.47 eV to 8 eV, the highest that is looked at, ε₁ is negative for one polarisation and positive for another. But to count as hyperbolic it has to be larger in size than ε₂ in both, and no such range is 0.05 eV wide. Within that stretch it comes nearest at 7.72 eV, where ε is 0.10 + 1.8i along a, 0.07 + 2.2i along b and −0.11 + 2.1i along c."]}, "run_times": {"this_property": ["r²SCAN single point with independent-particle optics (13 atoms, 288 k-points, 144-point k-mesh for the optics, 178 bands, k·p interpolation between the k-points): 3.4 min on 4 vCPUs (AMD EPYC)."]}}